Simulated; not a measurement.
{"series": "cyclo[C(CH2CH3)(SiI)CHCHCHCH]* → (EtCp)* + SiI* (EtCp is ethylcyclopentadienyl, C7H9), on the clean faces of conductors", "what_changes": "the face", "about": "These values are gathered from the members' own records, and the series may have further members that aren't given here. A pair of members is compared in the methods that have both. The methods disagree on it if two put it in opposite orders, each by more than any stated margin, and it's otherwise too close to tell if one is within that margin. Signs are counted likewise. A percentage is null where the mean size is within the margin. Agreement between methods doesn't show that they're right.", "quantities": [{"quantity": "the reaction's energy, in eV", "methods_and_checks": ["Plane-wave PAW DFT. rev-vdW-DF2 made the structures and vibrations, from starts that learned potentials proposed, and r²SCAN+rVV10, optB88-vdW and RPBE are single points on those structures. optB88-vdW is close kin to rev-vdW-DF2, so their agreement shows little, and RPBE has no dispersion, so it binds large fragments too weakly. A star marks what is adsorbed. Each fragment is alone in its cell on a clean face, where a film that grows is crowded and rough. Energies are electronic, with no zero-point energy unless they say so. Against 9 binding energies of H, O and small molecules on Ru, Rh and Ir, derived from measurements, the mean absolute error was 0.33 eV (29% of the mean size) in rev-vdW-DF2, 0.49 (43%) in r²SCAN+rVV10, 0.33 (29%) in optB88-vdW and 0.29 (25%) in RPBE. In rev-vdW-DF2, all of them were too strong. RPBE's error is mostly that of NH₃ and two alkanes, which it binds too weakly or not at all. In rev-vdW-DF2, 7 differences between them of over 0.2 eV (0.61 on average) were 25% off, and 100% had the right sign. So rev-vdW-DF2 missed our pass mark (0.2 eV and 25%, with differences under 50% off and 85% right in sign). Trends between faces are barely tested. No measured case had a halogen, a precursor or a large ligand, or was on Mo or a compound."], "members": [{"member": "CoSi₂(110)", "rev-vdW-DF2": -0.34, "r²SCAN+rVV10": -0.59, "optB88-vdW": -0.11, "RPBE": -0.63}, {"member": "CoSi₂(111)", "rev-vdW-DF2": -0.21, "r²SCAN+rVV10": -0.51, "optB88-vdW": 0.02, "RPBE": -0.58}, {"member": "CsCl-type RuSi(110)", "rev-vdW-DF2": 0.09, "r²SCAN+rVV10": 0.08, "optB88-vdW": 0.1, "RPBE": 0.05}, {"member": "IrSi(011)", "rev-vdW-DF2": 0.22, "r²SCAN+rVV10": 0.2, "optB88-vdW": 0.14, "RPBE": -0.14}, {"member": "NiSi(010)", "rev-vdW-DF2": -0.43, "r²SCAN+rVV10": -0.44, "optB88-vdW": -0.39, "RPBE": -0.65}, {"member": "NiSi(111)", "rev-vdW-DF2": -1.0, "r²SCAN+rVV10": -1.21, "optB88-vdW": -1.0, "RPBE": -1.14}, {"member": "NiSi₂(111)", "rev-vdW-DF2": 0.13, "r²SCAN+rVV10": 0.23, "optB88-vdW": 0.09, "RPBE": -0.16}, {"member": "δ-Ni₂Si(100)", "note": "SiI* is 0.16 eV higher in rev-vdW-DF2 in the lowest pose found with no bond past the usual limit.", "rev-vdW-DF2": -0.4, "r²SCAN+rVV10": -0.41, "optB88-vdW": -0.45, "RPBE": -0.42}], "agreement": {"margin": 0.05, "all methods but RPBE": {"on_each_member's_sign": {"agree": 7, "disagree": 0, "too_close_to_tell": 1}, "on_each_pair's_order": {"agree": 20, "disagree": 4, "too_close_to_tell": 4}}, "all methods": {"on_each_member's_sign": {"agree": 4, "disagree": 2, "too_close_to_tell": 2}, "on_each_pair's_order": {"agree": 19, "disagree": 7, "too_close_to_tell": 2}}, "r²SCAN+rVV10 against rev-vdW-DF2": {"on_each_member's_sign": {"agree": 8, "disagree": 0}, "on_each_pair's_order": {"agree": 21, "disagree": 4, "too_close_to_tell": 3}, "mean_difference": -0.0887, "mean_absolute_difference_as_percent_of_the_mean_size": 32.3, "mean_absolute_difference_in_changes_between_members_as_percent_of_their_mean_size": 35.6}, "optB88-vdW against rev-vdW-DF2": {"on_each_member's_sign": {"agree": 7, "disagree": 0, "too_close_to_tell": 1}, "on_each_pair's_order": {"agree": 24, "disagree": 0, "too_close_to_tell": 4}, "mean_difference": 0.0425, "mean_absolute_difference_as_percent_of_the_mean_size": 24.1, "mean_absolute_difference_in_changes_between_members_as_percent_of_their_mean_size": 29.5}, "RPBE against rev-vdW-DF2": {"on_each_member's_sign": {"agree": 5, "disagree": 2, "too_close_to_tell": 1}, "on_each_pair's_order": {"agree": 20, "disagree": 3, "too_close_to_tell": 5}, "mean_difference": -0.216, "mean_absolute_difference_as_percent_of_the_mean_size": 61.3, "mean_absolute_difference_in_changes_between_members_as_percent_of_their_mean_size": 35.3}}}, {"quantity": "the barrier, as the rise from the reactants to the highest of them, the top and the products, in eV", "methods_and_checks": ["Plane-wave PAW DFT. rev-vdW-DF2 made the structures and vibrations, from starts that learned potentials proposed, and r²SCAN+rVV10, optB88-vdW and RPBE are single points on those structures. optB88-vdW is close kin to rev-vdW-DF2, so their agreement shows little, and RPBE has no dispersion, so it binds large fragments too weakly. A star marks what is adsorbed. Each fragment is alone in its cell on a clean face, where a film that grows is crowded and rough. Energies are electronic, with no zero-point energy unless they say so. Against 15 barriers of small molecules on Ru, Rh, Ir and NiAl, derived from measurements (three are those of functionals that match molecular beams, one of them RPBE), the mean absolute error was 0.41 eV (46% of the mean size) in rev-vdW-DF2, 0.50 (55%) in r²SCAN+rVV10, 0.35 (39%) in optB88-vdW and 0.16 (18%) in RPBE. On average rev-vdW-DF2 put the 7 from the gas 0.56 eV (77%) too low, the 5 splittings on the surface 0.29 eV (31%) too low and the 3 recombinations 0.28 eV (22%) too high. In rev-vdW-DF2, 29 differences between them of over 0.2 eV (0.87 on average) were 58% off, and 86% had the right sign. So rev-vdW-DF2 missed our pass mark (0.2 eV and 25%, with differences under 50% off and 85% right in sign). RPBE met it. Trends between faces are barely tested. No measured case had a halogen, a precursor or a large ligand, or was on Mo or a silicide."], "members": [{"member": "CoSi₂(110)", "rev-vdW-DF2": 0.67, "r²SCAN+rVV10": 0.81, "optB88-vdW": 0.74, "RPBE": 0.82}, {"member": "CoSi₂(111)", "rev-vdW-DF2": 0.86, "r²SCAN+rVV10": 1.02, "optB88-vdW": 0.85, "RPBE": 0.54}, {"member": "CsCl-type RuSi(110)", "rev-vdW-DF2": 0.66, "r²SCAN+rVV10": 0.72, "optB88-vdW": 0.59, "RPBE": 0.59}, {"member": "IrSi(011)", "rev-vdW-DF2": 0.97, "r²SCAN+rVV10": 0.94, "optB88-vdW": 1.07, "RPBE": 0.9}, {"member": "NiSi(010)", "r²SCAN+rVV10": 1.35, "optB88-vdW": 1.1, "RPBE": 0.88}, {"member": "NiSi(111)", "rev-vdW-DF2": 0.73, "r²SCAN+rVV10": 0.81, "optB88-vdW": 0.62, "RPBE": 0.61}, {"member": "NiSi₂(111)", "rev-vdW-DF2": 0.68, "r²SCAN+rVV10": 0.83, "optB88-vdW": 0.65, "RPBE": 0.5}, {"member": "δ-Ni₂Si(100)", "note": "On the lowest proposed path DFT couldn't converge this step's saddle, so the barrier is only an estimate, which may be too high or too low. SiI* is 0.16 eV higher in rev-vdW-DF2 in the lowest pose found with no bond past the usual limit.", "r²SCAN+rVV10": 0.72, "optB88-vdW": 0.66, "RPBE": 0.63}]}]}